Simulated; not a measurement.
{"formula": "K2BaO2", "space_group": "P-3m1", "property": "effective masses", "method": {"name": "r²SCAN+rVV10 without spin–orbit coupling or phonons, as the bare bands' conductivity masses, averaged over each edge's carriers at 300 K", "program": "The DFT code and BoltzTraP2 26.3.1", "known_error": "We have no test on bands as narrow as its holes', whose masses depend strongly on the functional, and whose real carriers often hop as small polarons, while in our tests the electrons' masses of 12 semiconductors were 8% off HSE06's."}, "notes": ["A carrier's mass is the harmonic mean over directions.", "The distance to the next band is the least at one k-point, among the states within 0.1 eV of the edge.", "The remaining notes are on the crystal's structure and ground state.", "The gap in r²SCAN+rVV10 is typically 20 to 30% too narrow, by our tests."], "caution": "The crystal's structure or ground state is in some doubt; see the notes after the results.", "values": {"electron_mass_mₑ": 0.46, "electron_density_of_states_mass_mₑ": 0.45, "effective_density_of_conduction_states_at_300_K_per_cm3": 7.5e+18, "conduction_bottom_at": "Γ", "distance_to_the_next_conduction_band_eV": 2.42, "hole_mass_mₑ": 5.7, "hole_masses_by_direction_mₑ": {"in the ab plane": 4.7, "along c": 9.7}, "hole_density_of_states_mass_mₑ": 11, "effective_density_of_valence_states_at_300_K_per_cm3": 8.9e+20, "valence_top_at": "H", "distance_to_the_next_valence_band_eV": 0.01}, "structure": {"cell": {"a": 4.11, "c": 7.089}, "sites": [["K", "2d", "1/3", "2/3", 0.3613], ["Ba", "1a", 0, 0, 0], ["O", "2d", "1/3", "2/3", 0.7888]], "relaxed_in": "r²SCAN+rVV10", "starting_structure": "a calculated one from the Alexandria database"}, "ground_state": {"method": "r²SCAN+rVV10", "program": "dft", "energy_above_hull_meV_per_atom": 40, "magnetic_order": "none"}, "notes_on_the_results": {"notes": ["The remaining notes are on the crystal's structure and ground state.", "The crystal's strongest bonds, judged by their lengths, formed layers before its relaxation, and now form a three-dimensional network."]}, "run_times": {"this_property": ["r²SCAN+rVV10 single point with band energies, 3 runs (5 atoms, 144 k-points): from 10 s (bands at 69 k-points) to 16 s (bands at 292 k-points) on 4 vCPUs (Intel Xeon), summing to 36 s.", "r²SCAN+rVV10 single point with band energies, 2 runs (5 atoms, 144 k-points, bands at 320 k-points): 6 to 7 s each on 16 vCPUs (Intel Xeon).", "BoltzTraP2, band interpolation and Boltzmann transport (5 atoms, 4 bands, 415 irreducible k-points): 9 s on 4 vCPUs (AMD EPYC).", "Together these used 6.5 vCPU-minutes."]}}